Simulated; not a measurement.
{"formula": "YAg4Al2", "space_group": "I4/mmm", "property": "orbital make-up of the electronic states", "method": {"name": "r²SCAN, with Löwdin's projections of the states", "program": "our DFT code", "known_error": "In our tests on 61 crystals, our DFT code and VASP agreed within 0.05 eV on a centre and 1 point on a share nine times in ten, but another choice of orbitals often changes a share by 10 to 60% of itself, and typically moves a centre by 0.1 eV, or by 0.3 for an early metal's d and 0.7 for a metal's p."}, "notes": ["Our DFT code projects the states on free atoms' orbitals, made orthogonal by Löwdin's method, and our own script averages over energy, so counts and shares are approximate.", "A shell's centre is the mean energy of the middle 80% of its filled states, over all its element's atoms, and its marks are the means around their 10% and 90% points. Its count includes its share of the bonds, so a formally empty shell has one too.", "Energies are from the Fermi level, and states are counted down to −12 eV, or −17 for Y 4d and Al 3p. A shell may have gaps between its marks, so its centre is a mean and needn't be a level. Weight in a distant band can pull a mark far out, and the centre too.", "Densities of states are of both spins, and are converged to about 5%, except beside narrow peaks and in dips. Those at the Fermi level are averaged over about 0.1 eV, so beside a steep edge they take in its tail.", "The rest of the states lies in shells that aren't named, such as most elements' outer s, or in no orbital, as between the atoms. Most metals' empty p shells aren't projected on, so their neighbours' counts and shares take in part of that weight.", "The d shell of Y is wide enough to take in part of the neighbours' states, so its weight in the filled states and at the Fermi level can be too high."], "values": {"filled_shells": {"Y 4d": {"electrons_per_atom": 2.2, "centre_eV": -2.46, "lower_mark_eV": -6.4, "upper_mark_eV": -0.2}, "Ag 4d": {"electrons_per_atom": 9.8, "centre_eV": -5.5, "lower_mark_eV": -6.5, "upper_mark_eV": -4.2}, "Al 3p": {"electrons_per_atom": 2.7, "centre_eV": -3.5, "lower_mark_eV": -7.0, "upper_mark_eV": -0.6}}, "states_at_the_fermi_level_per_eV_per_atom": 0.38, "mean_states_per_eV_per_atom_in_ranges_from_the_fermi_level": {"−1.5 to 0 eV": 0.37, "−0.3 to 0 eV": 0.37, "0 to 0.3 eV": 0.34, "0 to 1.5 eV": 0.3}, "shares_at_the_fermi_level_percent": {"Y 4d": 36, "Al 3p": 28, "Ag 4d": 8, "the rest": 28}, "states_at_the_fermi_level_per_eV_per_atom_of_its_element": {"Y 4d": 0.95, "Ag 4d": 0.055, "Al 3p": 0.37}}, "structure": {"cell": {"a": 6.905, "c": 5.363}, "sites": [["Y", "2a", 0, 0, 0], ["Ag", "8h", 0.3023, 0.3023, 0], ["Al", "4d", 0, 0.5, 0.25]], "relaxed_in": "r²SCAN", "starting_structure": "a calculated one from the Alexandria database"}, "ground_state": {"method": "r²SCAN", "program": "our DFT code", "energy_above_hull_meV_per_atom": 38, "magnetic_order": "none"}, "notes_on_the_results": {"notes": ["Within 1.5 eV of the Fermi level the density of states, per eV and atom and averaged over about 0.1 eV, is highest (0.49) at +1.35 eV. Within 1.5 eV of the Fermi level it is lowest (0.17) at +0.75 eV."]}, "run_times": {"this_property": ["Our DFT code, r²SCAN single point with density of states (7 atoms, 9×9×9 k-mesh, 16×16×16 k-mesh for the density of states): 15 s on 16 vCPUs (AMD EPYC)."]}}